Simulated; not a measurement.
{"formula": "Rb6AgI5", "space_group": "C2/m", "property": "Bader charges", "method": {"name": "r²SCAN+rVV10, with Bader's analysis of the density", "program": "our DFT code", "known_error": "In our tests on over 100 crystals, our DFT code's and VASP's mean charges of an element differed by 0.01 e in the median, and by about 0.3 e at most, in perchlorates, where our DFT code's match a calculation with all the electrons."}, "notes": ["A Bader charge is not an oxidation state: in a salt it's usually smaller, and in an alloy it also counts how the atoms share the space.", "Our own script averages the atoms' charges, and gives any maximum of the density on a bond between two like atoms of a non-metal or metalloid to those atoms.", "The values leave out spin–orbit coupling.", "The remaining notes are on the crystal's structure and ground state.", "r²SCAN+rVV10 puts Cu's and Ag's filled d levels too high, so such a compound's gap is typically 1 to 2 eV too narrow, and can close."], "values": {"mean_charges_e": {"Rb": 0.81, "Ag": -0.74, "I": -0.83}, "mean_basin_volumes_Å3": {"Rb": 31.3, "Ag": 59.7, "I": 64.7}}, "structure": {"cell": {"a": 8.92, "b": 15.449, "c": 8.919, "beta": 109.48}, "sites": [["Rb", "4i", 0.2474, 0, 0.7508], ["Rb", "8j", 0.2479, 0.1653, 0.2481], ["Ag", "2a", 0, 0, 0], ["I", "2d", 0, 0.5, 0.5], ["I", "4g", 0, 0.3336, 0], ["I", "4h", 0, 0.1678, 0.5]], "relaxed_in": "r²SCAN+rVV10", "starting_structure": "a calculated one from the Alexandria database"}, "ground_state": {"method": "r²SCAN+rVV10", "program": "our DFT code", "energy_above_hull_meV_per_atom": 52, "magnetic_order": "none"}, "run_times": {"this_property": ["Our DFT code, r²SCAN+rVV10 single point with Bader charges (12 atoms, 80 k-points): 18 s on 16 vCPUs (Intel Xeon)."]}}